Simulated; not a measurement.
{"step": "RuCp2* + O* → Ru(Cp)* + cyclo[CH(O)CHCHCHCH]*", "abbreviations": {"Cp": "cyclopentadienyl, C5H5"}, "face": "Ru(10-11)", "about": "Part of a network of reactions for the thermal atomic layer deposition of Ru on itself. The slab was cut from the crystal at rev-vdW-DF2's lattice (a = 2.711, c = 4.276 Å), and is 6.5 Å thick, with its lowest 50% of atoms held. In rev-vdW-DF2 its surface energy is 10% above that of the lowest face that was tried, (0001). In rev-vdW-DF2's tests of this slab with Cl, CO and an adatom, a finer k-mesh than the energies' moved an energy of adsorption by up to 0.02 eV (1.0%), a wider cell (where the site was the same) by 0.008 eV (0.4%), and more held layers by 0.09 eV (4.8%), where the percentages are of those energies' mean size.", "method": "Plane-wave PAW DFT in our DFT code. rev-vdW-DF2 made the structures and vibrations, from starts that learned potentials proposed, and r²SCAN+rVV10, optB88-vdW and RPBE are single points on those structures. optB88-vdW is close kin to rev-vdW-DF2, so their agreement shows little, and RPBE has no dispersion, so it binds large fragments too weakly. A star marks what is adsorbed. Each fragment is alone in its cell on a clean face, where a film that grows is crowded and rough. Energies are electronic, with no zero-point energy unless they say so. The slab is Ru96, with its lowest 48 atoms held, in a cell of 1.59 nm² by 27.5 Å, with a dipole correction. Its k-mesh is 2×2 shifted for structures and 2×2 shifted for energies, which are extrapolated from a Gaussian smearing of 0.2 eV. Each energy had a search for lower electronic states. rev-vdW-DF2's also tested for a magnet, and the other methods have spin only where it found one. Wavenumbers are with the slab held still, so by the reduced mass the stretch of a bond to one of its atoms is too low, by up to about half where that atom is much the lighter. Reactants and products are each at their lowest found, and apart, from runs that aren't among those timed here. For a metal complex that any cycle doses, a whole silane, H2, O2, O3 and N2O, that is only among the forms in which it lands from the gas. Atoms count as bonded within 1.22 times the sum of their covalent radii plus 0.1 Å, and hollows of different stacking aren't told apart.", "search": "The learned potential PET-MAD began 64 scans, and refined the lowest. Another learned potential climbed from 32 copies of the lowest tops. DFT tried 2 of the lowest paths, and a lower one may exist. Moves between sites and conformers are taken to be faster than the step. One calculator jumped between all these structures, which is the likely cause of any warning on its trajectory's energy.", "known_errors": ["Against 15 barriers of small molecules on Ru, Rh, Ir and NiAl, derived from measurements (three are those of functionals that match molecular beams, one of them RPBE), the mean absolute error was 0.41 eV (46% of the mean size) in rev-vdW-DF2, 0.50 (55%) in r²SCAN+rVV10, 0.35 (39%) in optB88-vdW and 0.16 (18%) in RPBE. On average rev-vdW-DF2 put the 7 from the gas 0.56 eV (77%) too low, the 5 splittings on the surface 0.29 eV (31%) too low and the 3 recombinations 0.28 eV (22%) too high. In rev-vdW-DF2, 29 differences between them of over 0.2 eV (0.87 on average) were 58% off, and 86% had the right sign. So rev-vdW-DF2 missed our pass mark (0.2 eV and 25%, with differences under 50% off and 85% right in sign). RPBE met it. Trends between faces are barely tested. No measured case had a halogen, a precursor or a large ligand, or was on Mo or a silicide.", "In all 26 whole reactions that were checked against tabulated enthalpies (of metal halides, carbonyls and RuO₄), all four methods put the way from the gaseous precursor to the film too far uphill, by a mean 1.6 to 1.9 eV a molecule (47% to 57% of the mean size). Their spread doesn't show this error, and how it's shared among the steps is unknown.", "A random 162 steps were searched again on PET-MAD alone, about three times as hard and from another seed. In rev-vdW-DF2 its top was over 0.1 eV lower (about 14% of a typical barrier) in 24, and that much higher in 11. Only 10 of the lower ones were converged saddles that lead to the products, and those were at most 0.5 eV lower.", "As a test of the program alone, VASP made r²SCAN+rVV10 single points on the same structures for 1099 steps of smaller fragments without spin. Its barriers differed from our DFT code's by a mean 0.004 eV (0.6% of their mean size), and by at most 0.03."], "outcome": "On the lowest proposed path DFT couldn't converge this step's saddle, so the barrier is only an estimate, which may be too high or too low. The top is no stationary point: DFT relaxed it with its reacting coordinates held where PET-MAD's path was highest, and with springs on any other bond within the adsorbate that was about to part. ", "reaction_energy_eV": {"rev-vdW-DF2": -1.79, "r²SCAN+rVV10": -1.87, "optB88-vdW": -1.83, "RPBE": -1.19, "range": "0.68 eV, 41% of their mean size (0.08 eV without RPBE)", "signs": "agree"}, "in_rev-vdW-DF2": {"apart": {"RuCp2*": "C to 1 Ru (×5)", "O*": "O to 3 Ru", "Ru(Cp)*": "Ru to 4 Ru", "cyclo[CH(O)CHCHCHCH]*": "O to 2 Ru; C to 1 Ru (×4)"}, "at_the_top": {"bonds_to_the_slab_Å": {"C2–Ru(s)": [2.21], "C4–Ru(s)": [2.21, 2.28], "C6–Ru(s)": [2.26, 2.42], "C8–Ru(s)": [2.18], "C10–Ru(s)": [2.19], "O22–Ru(s)": [1.99, 2.11, 2.19]}, "own_bonds_Å": {"Ru1–C2": 2.27, "Ru1–C4": 2.17, "C2–C4": 1.53, "Ru1–H5": 1.81, "C4–H5": 1.25, "C4–C6": 1.5, "C6–C8": 1.47, "C2–C10": 1.49, "C8–C10": 1.48, "Ru1–C12": 2.1, "Ru1–C14": 2.15, "C12–C14": 1.44, "Ru1–C16": 2.18, "C14–C16": 1.43, "Ru1–C18": 2.18, "C16–C18": 1.44, "Ru1–C20": 2.13, "C12–C20": 1.45, "C18–C20": 1.43}, "bader_charge_e": -1.23, "bader_charges_e": {"Ru1": 0.56, "C2": -0.27, "C4": -0.32, "C6": -0.22, "C8": -0.13, "C10": -0.11, "C12": -0.09, "C14": -0.09, "C16": -0.1, "C18": -0.1, "C20": -0.07, "O22": -0.89}, "work_function_eV": {"clean": 5.2, "with_it": 4.09}, "d_band_centre_of_the_bonded_atoms_when_clean_eV": -1.38, "largest_move_of_a_slab_atom_Å": 0.13, "wavenumbers_cm-1": "28 32 52 66 87 100 163 189 208 225 291 335 354 362 394 424 443 449 525 549 556 571 672 695 706 728 757 790 797 801 802 809 827 842 871 883 886 909 935 976 984 999 1033 1036 1036 1089 1149 1173 1230 1237 1248 1271 1327 1339 1382 1395 1682 2826 2977 3005 3061 3097 3124 3133 3144 3154"}}, "notes": ["RuCp2* is taken as it lands from the gas, with no full bond from its Ru to the slab. A form with one may be much lower, and may be the one in which it lands on another face.", "Whatever has over nine atoms other than H is in a wider cell than the rest. Each energy is taken against its own cell's clean slab."], "run_times": ["a search for a fragment's poses with the learned potential PET-MAD (117 atoms): 1,243 s on 16 vCPUs (AMD EPYC).", "a search for a step's saddles with the learned potential PET-MAD (118 atoms): 8,217 s on 16 vCPUs (Intel Xeon).", "rev-vdW-DF2 search for a saddle and its ends in our DFT code, with the learned potential PET-MAD choosing the steps (118 atoms): 10,580 s on 16 vCPUs (AMD EPYC).", "rev-vdW-DF2 relaxation of a slab in our DFT code (96 atoms): 107 s on 16 vCPUs (Intel Xeon).", "rev-vdW-DF2 single point on a slab in our DFT code, with a search for lower electronic states, 3 runs (96 to 118 atoms): 41 to 1,443 s each on 16 vCPUs (AMD EPYC, Intel Xeon).", "r²SCAN+rVV10 single point on a slab in our DFT code, with a search for lower electronic states, 2 runs (96 to 118 atoms): 284 to 524 s each on 16 vCPUs (AMD EPYC, Intel Xeon).", "optB88-vdW single point on a slab in our DFT code, with a search for lower electronic states, 2 runs (96 to 118 atoms): 58 to 207 s each on 16 vCPUs (AMD EPYC, Intel Xeon).", "RPBE single point on a slab in our DFT code, with a search for lower electronic states, 2 runs (96 to 118 atoms): 48 to 69 s each on 16 vCPUs (AMD EPYC).", "searches for saddles and their ends with a learned potential, and not DFT (118 atoms): 27 s on one shared H100.", "rev-vdW-DF2 force constants of an adsorbate by finite differences in our DFT code, 4 runs (118 atoms): 1,323 to 2,521 s each on 16 vCPUs (AMD EPYC, Intel Xeon)."]}